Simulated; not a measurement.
{"formula": "Ag5Al", "space_group": "P-62m", "property": "optical response and colour of a metal", "method": {"name": "r²SCAN", "program": "dft", "known_error": "In our tests on 21 metals, its reflectance near 633 nm missed the measured one by 4 percentage points in the median, but by 19 to 28 in copper, TiN and AuAl₂, and in an earlier test by 38 in VN."}, "notes": ["The spectrum is that of independent particles, without local fields or spin–orbit coupling. The free electrons' damping isn't calculated, but taken as 0.1 eV. The transitions between bands are smeared by 0.1 eV, and their lifetimes, which would smooth peaks and dips, are left out.", "A reflectance is a flat surface's at normal incidence, and the colour is that of its mirror reflection in daylight. They and ε are means over polarisations. The film is free-standing and has that mean ε, and the sunlight is AM1.5G. The sphere is far smaller than the wavelength, and a value for a range is a mean over photon energy.", "r²SCAN puts the filled d bands of Ag too high, so any transitions from them begin too low, in a true metal by some tenths of an eV.", "The lowest plasmon is taken as the first energy at which ε₁ rises through zero with an ε₂ under 2, or under 5 if that zero is sharp."], "structure": {"cell": {"a": 4.968, "c": 4.726}, "sites": [["Ag", "2c", "1/3", "2/3", 0], ["Ag", "3g", 0.3259, 0, 0.5], ["Al", "1a", 0, 0, 0]], "relaxed_in": "r²SCAN", "starting_structure": "a calculated one, made by putting other elements into a structure from the Materials Project or the Crystallography Open Database and relaxing it with the learned potential PET-OMat"}, "values": {"unscreened_plasma_energy_of_free_electrons_eV": 7.63, "least_unscreened_plasma_energy_over_polarisations_eV": 7.13, "polarisation_of_plasmon_and_onset": "along c", "lowest_plasmon_eV": null, "interband_onset_eV": null, "reflectance_percent": {"450 nm": 79, "550 nm": 82, "633 nm": 87, "650 nm": 88}, "permittivity_at_633_nm": {"ε1": -23, "ε2": 7.9}, "interband_ε2": {"0.5 eV": 23, "0.75 eV": 32, "1 eV": 39, "1.25 eV": 44, "1.5 eV": 28, "2 eV": 6.6, "3 eV": 3.3, "5 eV": 4.0}, "plasmonic_quality_−ε1/ε2_at_633_nm": 2.9, "colour_CIELAB": {"L*": 93, "a*": 1, "b*": 4, "C*": 4}, "sunlight_absorbed_by_an_opaque_piece_percent": 18, "daylight_through_a_10_nm_film_percent": 36, "width_of_hyperbolic_range_eV": 0.0, "absorption_of_a_small_sphere_in_water_um2_per_um3": {"400 to 700 nm": 24, "700 to 1350 nm": 1.9}, "mean_interband_ε2_from_800_to_2500_nm": 35}, "ground_state": {"method": "r²SCAN", "program": "dft", "energy_above_hull_meV_per_atom": 24, "magnetic_order": "none"}, "notes_on_the_results": {"notes": ["The free electrons' plasma energy is 7.63 eV (7.1 across c and 8.5 along c). The plasmon is given for light polarised along c, where the crystal conducts best. That polarisation's ε₁ first rises through zero at 7.53 eV, but with an ε₂ of 2.1 that is too damped to count as a plasmon. With such a loss a zero counts only if its width is under a fifth of its energy, and this one's width is 4.77 eV. That polarisation has no plasmon up to 22 eV.", "Up to 8 eV, the mean ε₂ of the transitions between bands has local peaks of 45 at 1.3 eV and 5.2 at 3.8 eV. For light polarised along c, the ε₂ of the transitions between bands is already over 1 at 0.3 eV, the lowest energy that is looked at, so no onset is given.", "At 633 nm, depending on the polarisation, it reflects 89% across c and 84% along c, a contrast of 5 points.", "Between 0.5 and 5 eV, a small sphere of it in water absorbs with its most prominent peak at 3.13 eV, where its cross-section for each volume is 98 μm² per μm³ and ε is −3.8 + 2.7i for the polarisation that absorbs most. The sphere's plasmon needs ε₁ near −3.5 and a small ε₂.", "From 7.02 eV to 7.52 eV, ε₁ is negative for one polarisation and positive for another. But to count as hyperbolic it has to be larger in size than ε₂ in both, and no such range is 0.05 eV wide. Within that stretch it comes nearest at 7.27 eV, where ε is 0.18 + 2.2i across c and −0.19 + 2.3i along c."]}, "run_times": {"this_property": ["r²SCAN single point with independent-particle optics (6 atoms, 9×9×9 k-mesh, 82 bands, k·p interpolation between the k-points): 41 s on 4 vCPUs (AMD EPYC)."]}}